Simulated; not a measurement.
{"formula": "C10H23NOZn", "space_group": "P-1", "property": "orbital make-up of the electronic states", "method": {"name": "r²SCAN+rVV10, with Löwdin's projections of the states", "program": "our DFT code", "known_error": "In our tests on 61 crystals, our DFT code and VASP agreed within 0.05 eV on a centre and 1 point on a share nine times in ten, but another choice of orbitals often changes a share by 10 to 60% of itself, and typically moves a centre by 0.1 eV, or by 0.3 for an early metal's d and 0.7 for a metal's p."}, "notes": ["Our DFT code projects the states on free atoms' orbitals, made orthogonal by Löwdin's method, and our own script averages over energy, so counts and shares are approximate.", "A shell's centre is the mean energy of the middle 80% of its filled states, over all its element's atoms, and its marks are the means around their 10% and 90% points. Its count includes its share of the bonds, so a formally empty shell has one too.", "What a shell has below the lowest energy that is counted, as in the 2s bands of N, O and F, is left out, so its count can be short.", "In our tests against measurement (in arXiv:1505.05245 and arXiv:2007.11150), r²SCAN put the d states of Zn and Cd 1.6 to 3.2 eV too high.", "Energies are from the valence-band top, and states are counted down to −12 eV, or −17 for Zn 3d. A shell may have gaps between its marks, so its centre is a mean and needn't be a level. Weight in a distant band can pull a mark far out, and the centre too.", "The shares of the highest filled and the lowest empty state are means over any states that are degenerate with them. Those within 0.3 eV can differ, since a flatter band nearby can outweigh that state.", "The remaining notes are on the crystal's structure and ground state.", "In a crystal of molecules, the gap in r²SCAN+rVV10 was typically 35 to 45% narrower than by G₀W₀ in our tests."], "caution": "Some of these results are doubtful; see the notes after them.", "structure": {"cell": {"a": 8.625, "b": 8.487, "c": 9.378, "alpha": 70.04, "beta": 76.15, "gamma": 62.57}, "sites": [["N", "2i", 0.253, 0.1399, 0.2236], ["H", "2i", 0.0185, 0.171, 0.3768], ["H", "2i", 0.0421, 0.3933, 0.1333], ["H", "2i", 0.0977, -0.0079, 0.286], ["H", "2i", 0.0999, 0.3394, 0.4388], ["H", "2i", 0.1036, 0.212, 0.0479], ["H", "2i", 0.1428, 0.4972, 0.2714], ["H", "2i", 0.1239, 0.881, 0.0259], ["H", "2i", 0.209, -0.0352, 0.4345], ["H", "2i", 0.1273, 0.112, 0.7798], ["H", "2i", 0.2376, 0.3297, 0.0065], ["H", "2i", 0.2714, 0.4031, 0.425], ["H", "2i", 0.2113, 0.7015, 0.9345], ["H", "2i", 0.2231, 0.9446, 0.6748], ["H", "2i", 0.2, 0.4195, 0.7089], ["H", "2i", 0.3172, 0.6832, 0.084], ["H", "2i", 0.3234, 0.092, 0.6603], ["H", "2i", 0.4024, 0.0963, 0.3869], ["H", "2i", 0.2758, 0.5319, 0.7837], ["H", "2i", 0.4219, 0.6099, 0.3447], ["H", "2i", 0.2659, 0.5929, 0.586], ["H", "2i", 0.4123, 0.377, 0.0803], ["H", "2i", 0.4938, 0.7118, 0.4317], ["H", "2i", 0.5094, 0.3446, 0.2372], ["Zn", "2i", 0.4575, 0.8958, 0.1557], ["C", "2i", 0.1374, 0.0641, 0.3373], ["C", "2i", 0.1529, 0.2781, 0.0963], ["C", "2i", 0.2037, 0.3721, 0.3608], ["C", "2i", 0.2453, 0.7783, 0.9855], ["C", "2i", 0.2514, 1.0136, 0.7382], ["C", "2i", 0.3365, 0.2131, 0.2931], ["C", "2i", 0.2977, 0.4755, 0.6881], ["C", "2i", 0.3555, 0.8746, 0.8728], ["C", "2i", 0.4737, 0.2731, 0.1815], ["C", "2i", 0.5149, 0.6713, 0.3266], ["O", "2i", 0.3903, 0.9709, 0.9484]], "relaxed_in": "r²SCAN+rVV10", "starting_structure": "a measured one from the Crystallography Open Database"}, "values": {"filled_shells": {"N 2p": {"electrons_per_atom": 3.2, "centre_eV": -4.71, "lower_mark_eV": -7.9, "upper_mark_eV": -0.7}, "H 1s": {"electrons_per_atom": 0.7, "centre_eV": -5.18, "lower_mark_eV": -8.9, "upper_mark_eV": -3.0}, "Zn 3d": {"electrons_per_atom": 9.9, "centre_eV": -4.72, "lower_mark_eV": -5.7, "upper_mark_eV": -3.2}, "C 2p": {"electrons_per_atom": 3.0, "centre_eV": -5.08, "lower_mark_eV": -7.9, "upper_mark_eV": -2.6}, "O 2p": {"electrons_per_atom": 5.0, "centre_eV": -3.13, "lower_mark_eV": -7.8, "upper_mark_eV": -0.6}}, "shares_within_0.3_eV_of_the_valence_band_top_percent": {"C 2p": 49, "O 2p": 19, "H 1s": 7, "Zn 3d": 7, "N 2p": 6, "the rest": 12}, "shares_within_0.3_eV_of_the_conduction_band_bottom_percent": {"H 1s": 40, "C 2p": 10, "the rest": 49}, "shares_of_the_highest_filled_state_percent": {"C 2p": 48, "O 2p": 19, "N 2p": 8, "H 1s": 7, "Zn 3d": 7, "the rest": 11}, "shares_of_the_lowest_empty_state_percent": {"H 1s": 40, "C 2p": 11, "the rest": 48}}, "ground_state": {"method": "r²SCAN+rVV10", "program": "our DFT code", "energy_above_hull_meV_per_atom": 102, "magnetic_order": "none"}, "notes_on_the_results": {"notes": ["The rest of the states lies in shells that aren't named, such as most elements' outer s, or in no orbital, as between the atoms. At the conduction-band bottom it is so large that the named shells are a poor description. Most metals' empty p shells aren't projected on, so their neighbours' counts and shares take in part of that weight.", "The remaining notes are on the crystal's structure and ground state.", "The crystal's relaxation moved far from the starting structure.", "Its volume ends 7% smaller than in the measured structure from which it began. The calculation leaves out thermal and zero-point expansion."]}, "run_times": {"this_property": ["Our DFT code, r²SCAN+rVV10 single point with density of states (72 atoms, 48 k-points, 448-point k-mesh for the density of states): 2.4 min on 16 vCPUs (AMD EPYC)."]}}